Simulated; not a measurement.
{"series": "B on P's site in InP, at each charge, as a scatterer of heat", "what_changes": "the charge", "about": "These values are gathered from the members' own records, and the series may have further members that aren't given here. A pair of members is compared in the methods that have both. The methods disagree on it if two put it in opposite orders, each by more than any stated margin, and it's otherwise too close to tell if one is within that margin. Signs are counted likewise. A percentage is null where the mean size is within the margin. Agreement between methods doesn't show that they're right.", "quantities": [{"quantity": "the thermal resistivity that 1e20 defects per cm³ add at 300 K, in m K/kW", "methods_and_checks": ["Each value is from VASP's force constants in that method, our T-matrix for one defect, and phono3py's Boltzmann equation, with our own sum over the three lowest branches. HSE06 and PBEsol take part of their force constants from r²SCAN, so the three aren't independent. Scattering by free carriers is left out, and for dopants that give them the measured added resistivity is typically four times r²SCAN's. For other impurities r²SCAN's is typically off by a factor of 1.6, either way. Both missed our pass mark of 1.5. Defects nearly always lower the conductivity, so the tally of signs says little here."], "members": [{"member": "a charge of 0", "note": "It's rough in every method, for a reason that its own record gives.", "r²SCAN": 43.3, "HSE06": 48.6, "PBEsol": 26.3}, {"member": "a charge of −2", "r²SCAN": 9.95, "HSE06": 8.79, "PBEsol": 11.7}], "agreement": {"all methods": {"on_each_member's_sign": {"agree": 2, "disagree": 0}, "on_each_pair's_order": {"agree": 1, "disagree": 0}}, "HSE06 against r²SCAN": {"on_each_member's_sign": {"agree": 2, "disagree": 0}, "on_each_pair's_order": {"agree": 1, "disagree": 0}, "mean_difference": 2.07, "mean_absolute_difference_as_percent_of_the_mean_size": 12.1, "mean_absolute_difference_in_changes_between_members_as_percent_of_their_mean_size": 19.4}, "PBEsol against r²SCAN": {"on_each_member's_sign": {"agree": 2, "disagree": 0}, "on_each_pair's_order": {"agree": 1, "disagree": 0}, "mean_difference": -7.62, "mean_absolute_difference_as_percent_of_the_mean_size": 35.2, "mean_absolute_difference_in_changes_between_members_as_percent_of_their_mean_size": 56.2}}}, {"quantity": "the fall in the conductivity, as a mean over directions, at 300 K with 1e20 defects per cm³, in per cent", "methods_and_checks": ["Each value is from VASP's force constants in that method, our T-matrix for one defect, and phono3py's Boltzmann equation, with our own sum over the three lowest branches. HSE06 and PBEsol take part of their force constants from r²SCAN, so the three aren't independent. Scattering by free carriers is left out, and for dopants that give them the measured added resistivity is typically four times r²SCAN's. For other impurities r²SCAN's is typically off by a factor of 1.6, either way. Both missed our pass mark of 1.5. Defects nearly always lower the conductivity, so the tally of signs says little here."], "members": [{"member": "a charge of 0", "note": "It's rough in every method, for a reason that its own record gives.", "r²SCAN": 73.3, "HSE06": 77.3, "PBEsol": 57.9}, {"member": "a charge of −2", "r²SCAN": 38.7, "HSE06": 38.1, "PBEsol": 37.9}], "agreement": {"margin": 1.0, "all methods": {"on_each_member's_sign": {"agree": 2, "disagree": 0}, "on_each_pair's_order": {"agree": 1, "disagree": 0}}, "HSE06 against r²SCAN": {"on_each_member's_sign": {"agree": 2, "disagree": 0}, "on_each_pair's_order": {"agree": 1, "disagree": 0}, "mean_difference": 1.7, "mean_absolute_difference_as_percent_of_the_mean_size": 4.1, "mean_absolute_difference_in_changes_between_members_as_percent_of_their_mean_size": 13.3}, "PBEsol against r²SCAN": {"on_each_member's_sign": {"agree": 2, "disagree": 0}, "on_each_pair's_order": {"agree": 1, "disagree": 0}, "mean_difference": -8.1, "mean_absolute_difference_as_percent_of_the_mean_size": 14.5, "mean_absolute_difference_in_changes_between_members_as_percent_of_their_mean_size": 42.2}}}, {"quantity": "the guest's mean stiffness against being moved alone, as a change in per cent from that of the atom that it replaces", "methods_and_checks": ["Each value is from VASP's force constants in that method, our T-matrix for one defect, and phono3py's Boltzmann equation, with our own sum over the three lowest branches. HSE06 and PBEsol take part of their force constants from r²SCAN, so the three aren't independent. Scattering by free carriers is left out, and for dopants that give them the measured added resistivity is typically four times r²SCAN's. For other impurities r²SCAN's is typically off by a factor of 1.6, either way. Both missed our pass mark of 1.5."], "members": [{"member": "a charge of 0", "note": "It's rough in every method, for a reason that its own record gives.", "r²SCAN": -29.0, "HSE06": -36.0, "PBEsol": -13.0}, {"member": "a charge of −2", "r²SCAN": 14.0, "HSE06": 14.0, "PBEsol": 16.0}], "agreement": {"margin": 2.0, "all methods": {"on_each_member's_sign": {"agree": 2, "disagree": 0}, "on_each_pair's_order": {"agree": 1, "disagree": 0}}, "HSE06 against r²SCAN": {"on_each_member's_sign": {"agree": 2, "disagree": 0}, "on_each_pair's_order": {"agree": 1, "disagree": 0}, "mean_difference": -3.5, "mean_absolute_difference_as_percent_of_the_mean_size": 16.3, "mean_absolute_difference_in_changes_between_members_as_percent_of_their_mean_size": 16.3}, "PBEsol against r²SCAN": {"on_each_member's_sign": {"agree": 2, "disagree": 0}, "on_each_pair's_order": {"agree": 1, "disagree": 0}, "mean_difference": 9.0, "mean_absolute_difference_as_percent_of_the_mean_size": 41.9, "mean_absolute_difference_in_changes_between_members_as_percent_of_their_mean_size": 32.6}}}]}